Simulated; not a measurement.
{"formula": "LaY3Co", "space_group": "C2/m", "property": "magnetic ground state among collinear orders", "method": {"name": "r²SCAN", "program": "dft", "known_error": "On metals with no moment on V to Ni or in an f shell in our tests, it told rightly whether a magnet has a net moment or is an antiferromagnet in 4 of 7, gave moments to 7 of 18 that have no magnetic order, and made weak magnets' moments several times too large. Its competing phases and elements may have used any of our builds. Put on one zero, their energies agreed within 0.13 meV per atom in nine of ten, but about one magnetic run in fifty ended in another state."}, "notes": ["The moments are spins alone, and a site's is that within a sphere whose radius is about 0.4 of its atom's shortest bond.", "A label such as Y1 counts that element's sites, in the structure's order.", "The polarisation is averaged over about 0.1 eV.", "r²SCAN puts the magnetic metals Cr, Fe and Co too low in energy beside many of their compounds, so one that has been made can seem unstable, most of all where that element is among its competing phases."], "caution": "Some of these results are doubtful; see the notes after them.", "values": {"magnetic_order": "ferromagnetic", "kind_of_order_is_decided_in_this_method": false, "net_moment_μB_per_formula_unit": 0.73, "magnetisation_T": 0.057, "site_moments_μB": {"La": 0.03, "Y1": 0.05, "Y2": 0.05, "Co": 0.03}, "spin_polarisation_at_fermi_level_percent": 3, "list_of_orders": [{"order": "parallel spins", "energy_meV_per_magnetic_atom": 0}, {"order": "no moments", "energy_meV_per_magnetic_atom": 7.3}]}, "structure": {"cell": {"a": 11.608, "b": 8.499, "c": 8.315, "beta": 133.65}, "sites": [["La", "4i", 0.0329, 0, 0.3198], ["Y", "4i", 0.4534, 0, 0.7518], ["Y", "8j", 0.2487, 0.2959, 0.7928], ["Co", "4i", 0.2456, 0, 0.8911]], "relaxed_in": "r²SCAN", "starting_structure": "a calculated one from the Alexandria database"}, "ground_state": {"method": "r²SCAN", "program": "dft", "energy_above_hull_meV_per_atom": 14}, "notes_on_the_results": {"notes": ["By their coarse meshes of k-points, the list's energies can be several meV off.", "The magnetic order is undecided, since a rougher run with opposed spins, which are slight within the atomic spheres, ended near or below parallel spins and wasn't followed up. The values are for the lowest of the other states. DFT often gives a metal weak moments that the real one lacks, so this one's may not be real.", "No state is clearly lower than this one, of those found from 11 collinear starts. The list's distances and energies, per La or Y or Co atom, are from rougher runs with fewer k-points, on the structure relaxed from parallel spins. With the two compared states relaxed and with the full k-points, the best other state lies 6.4 meV per La or Y or Co atom higher. Most of the moment lies outside the spheres of the atoms that count as magnetic, so these energies aren't couplings between those atoms' spins. One rougher run, whose opposed spins are slight within the atomic spheres, ended 2.6 meV per La or Y or Co atom above parallel spins, and isn't counted among the other states. So parallel spins may lead by less or not at all."]}}